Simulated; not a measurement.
{"formula": "SrEuSi2N4", "space_group": "I-4", "property": "effective masses", "method": {"name": "r²SCAN without spin–orbit coupling or phonons, as the bare bands' conductivity masses, averaged over each edge's carriers at 300 K", "program": "The DFT code and BoltzTraP2 26.3.1", "known_error": "We have no test on magnets or on bands as narrow as its holes', whose masses depend strongly on the functional, and whose real carriers often hop as small polarons."}, "notes": ["A carrier's mass is the harmonic mean over directions.", "The distance to the next band is the least at one k-point, among the states within 0.1 eV of the edge.", "A density-of-states mass is that of one band with both spins which would hold as many carriers.", "Spin–orbit coupling on its heavy atoms can change the masses markedly.", "The moments are held in their order, which a real crystal may have lost at 300 K. Another order, even of nearly the same energy, can halve or double a heavy mass.", "Values are capped at 50 mₑ. A heavier mass is only rough, and the interpolation's noise can make it far too light.", "r²SCAN puts europium's filled 4f states too high, so the holes here may be theirs where a real crystal's aren't.", "Coordinates of k are in the reciprocal axes of the conventional cell.", "The remaining notes are on the crystal's structure and ground state.", "r²SCAN can make the volume of a compound of divalent Eu 5% too small.", "r²SCAN puts europium's filled 4f states too high, so the real gap may be much wider than r²SCAN's.", "r²SCAN can choose the wrong magnetic order, or give one to a crystal that really has none."], "caution": "Some of these results are doubtful; see the notes after them.", "structure": {"cell": {"a": 5.404, "c": 7.137}, "sites": [["Sr", "2a", 0, 0, 0], ["Eu", "2c", 0, 0.5, 0.25], ["Si", "2b", 0, 0, 0.5], ["Si", "2d", 0, 0.5, 0.75], ["N", "8g", 0.1243, 0.2495, 0.6253]], "relaxed_in": "r²SCAN", "starting_structure": "a calculated one from the Open Quantum Materials Database"}, "values": {"electron_mass_mₑ": 1.7, "electron_masses_by_direction_mₑ": {"in the ab plane": 2.1, "along c": 1.2}, "electron_density_of_states_mass_mₑ": 3.6, "effective_density_of_conduction_states_at_300_K_per_cm3": 1.7e+20, "conduction_bottom_at": "near k = (0.37, 0.37, 0.5)", "distance_to_the_next_conduction_band_of_its_spin_eV": 0.3, "distance_to_the_conduction_bottom_of_the_other_spin_eV": 0.48, "hole_mass_mₑ": 48, "hole_masses_by_direction_mₑ": {"in the ab plane": 37, "along c": "over 50"}, "hole_density_of_states_mass_mₑ": 26, "effective_density_of_valence_states_at_300_K_per_cm3": 3.3e+21, "valence_top_at": "zone-boundary point k = (0.5, 0.5, 0)", "distance_to_the_next_valence_band_of_its_spin_eV": 0.0, "distance_to_the_valence_top_of_the_other_spin_eV": 2.13}, "ground_state": {"method": "r²SCAN", "program": "dft", "energy_above_hull_meV_per_atom": 59, "magnetic_order": "ferromagnetic"}, "notes_on_the_results": {"notes": ["Holes, whose edge lies at the zone-boundary point k = (0.5, 0.5, 0): 36.6 mₑ in the ab plane and 120 along c, with a harmonic mean of 47.9. Their density-of-states mass, that of one band with both spins which would hold as many carriers as all their valleys do, is 25.9 mₑ. At the edge's own wavevector, the next band of its spin lies 0.07 eV lower. Among the states within 0.1 eV of the edge, that vertical distance falls to zero. The other spin's edge lies about 2.13 eV lower.", "HSE06 puts the valence top at zone-boundary point k = (0.5, 0.5, 0.5), so the holes' masses may differ from these.", "The gap of these bands, 1.26 eV, is well under HSE06's, 3.14, so their edges may be other states than the real ones, or have other shapes."]}, "run_times": {"this_property": ["r²SCAN single point with band energies, 5 runs (8 atoms, 8×8×8 k-mesh, spin-polarised): from 12 s to 32 s (both of those: bands at 320 k-points) on 16 vCPUs, summing to 97 s.", "r²SCAN single point with band energies (8 atoms, 8×8×8 k-mesh, bands at 1 k-point, spin-polarised): 37 s on 4 vCPUs (Intel Xeon).", "BoltzTraP2, band interpolation and Boltzmann transport (8 atoms, 10 bands, 609 irreducible k-points): 13 s on 4 vCPUs (AMD EPYC).", "Together these used 29 vCPU-minutes."]}}